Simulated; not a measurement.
{"formula": "TiS3", "space_group": "P2_1/m", "property": "relaxed structure and ground state", "method": {"name": "r²SCAN+D3", "program": "dft", "in_general": "The crystal is relaxed with density functional theory in a plane-wave PAW code, using r²SCAN+D3, with spin. That is r²SCAN, a meta-GGA functional, with the D3(BJ) correction for dispersion forces. DFT starts from a learned potential's guess (PET-MAD or PET-OMat) where that lies near the starting structure, and from the starting structure too where the guess goes far. A few collinear magnetic orders are tried wherever a moment survives, and the relaxation keeps the starting symmetry unless such an order lowers it. All this is at 0 K, for perfectly ordered crystals, without zero-point energy, spin–orbit coupling or a Hubbard U. D3 adds an attraction between pairs of atoms, whose strength goes by their elements and their numbers of neighbours. It is used with Becke–Johnson damping and without its three-body term. D4 has one, but its pair terms differ too, since they depend on charges and have other fitted numbers. In the binding between layers, chains or molecules, that difference outweighed the triples in about half of 38 crystals that we compared. For some elements the pairs' strength can change abruptly with the number of neighbours, which put steps of up to 75 meV per atom in the energies of their measured crystals as we scaled the cells. Such steps turned up with Cr, Mn, Fe, Co, Ni, Ge, Mo, Tc, Ru, Pd, In, Sn, W, Re, Tl and Pb, though seldom with some of them."}, "values": {"volume_Å3_per_atom": 18.41, "density_g_per_cm3": 3.25, "formation_energy_eV_per_atom": -1.154, "band_gap_eV": 0.49, "least_direct_gap_eV": 0.52, "magnetic_order": "none"}, "structure": {"cell": {"a": 4.979, "b": 3.396, "c": 8.781, "beta": 97.34}, "sites": [["Ti", "2e", 0.216, 0.25, 0.3471], ["S", "2e", 0.0289, 0.25, 0.8226], ["S", "2e", 0.6218, 0.25, 0.8265], ["S", "2e", 0.7382, 0.25, 0.4497]], "relaxed_in": "r²SCAN+D3", "starting_structure": "a measured one from the Crystallography Open Database", "before_relaxation": {"space_group": "P2_1/m", "cell": {"a": 4.948, "b": 3.379, "c": 8.748, "beta": 97.62}, "sites": [["Ti", "2e", 0.2128, 0.25, 0.349], ["S", "2e", 0.0386, 0.25, 0.8236], ["S", "2e", 0.6117, 0.25, 0.827], ["S", "2e", 0.7399, 0.25, 0.4486]]}}, "measured": ["Measured at 293 K: a = 4.948 Å, b = 3.379 Å, c = 8.748 Å and β = 97.62° (Lipatov et al., Nanoscale, 2015; COD 1520546). The relaxed volume is 1.6% larger. In the measured cell, the relaxed fractional coordinates put every atom within 0.06 Å of its measured place."], "notes_on_the_results": {"notes": ["Relaxed TiS₃: space group P2_1/m, 8 atoms in the primitive cell, 18.41 Å³ per atom, 3.25 g/cm³", "Neighbours: Ti has 8 S at 2.45 to 2.65 Å. S1 has 1 S at 2.03 Å and 2 Ti at 2.48 Å. S2 has 1 S at 2.03 Å and 2 Ti at 2.49 Å. S3 has 4 Ti (2 at 2.45, 1 at 2.64 and 1 at 2.65 Å). The shortest Ti–Ti distance is 3.40 Å.", "The strongest bonds, judged by their lengths, form layers, and the shortest contact between those is S–S at 3.59 Å.", "Formation energy: −1.154 eV per atom, from ω-Ti (space group P6/mmm; r²SCAN+D3 puts this form 22 meV per atom lower than hcp Ti) and orthorhombic S₈ (space group Fddd).", "Magnetism: no moments. No lower state came from starting with parallel or opposed spins.", "Band gap (r²SCAN+D3): 0.49 eV, indirect, from Γ to the zone-boundary point k = (0, 0, 0.5). The least direct gap is 0.52 eV, at the zone-boundary point k = (0, 0, 0.5). Here k is in the reciprocal axes of the conventional cell."]}, "run_times": {"this_calculation": ["r²SCAN+D3 single point, 4 runs (8 atoms): from 3 s (80 k-points, light settings) to 9 s (288 k-points) on 4 vCPUs (AMD EPYC), summing to 25 s.", "r²SCAN+D3 relaxation, 2 runs (8 atoms): 7 s (288 k-points, 3 steps) and 8 s (126 k-points, 8 steps) on 16 vCPUs (Intel Xeon).", "r²SCAN+D3 single point with band energies (8 atoms, 150 k-points, bands at 244 k-points): 13 s on 16 vCPUs (Intel Xeon).", "r²SCAN+D3 single point with band energies, 2 runs (8 atoms, 150 k-points): 4 s (bands at 11 k-points) and 5 s (bands at 22 k-points) on 4 vCPUs (AMD EPYC).", "s-dftd3, D3 dispersion energies at several volumes (8 atoms): 1 s on 4 vCPUs (AMD EPYC).", "Together these used 9.8 vCPU-minutes."]}}